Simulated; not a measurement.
{"formula": "Sr2HfMoO6", "space_group": "P2_1/c", "property": "orbital make-up of the electronic states", "method": {"name": "r²SCAN+U (U = 2.7 eV on Mo), with Löwdin's projections of the states", "program": "our DFT code", "known_error": "In our tests on eleven compounds of Cr to Ni, VASP's U, which acts on other orbitals than our DFT code's, gave the d states 1 to 9 points more of the valence edge, in one made the lowest empty state another band's, and moved the d states' centre up by up to 0.4 eV and the anion's p down by up to 0.6 in the five where those were compared, while another choice of orbitals often changes a share by 10 to 60% of itself."}, "notes": ["Our DFT code projects the states on free atoms' orbitals, made orthogonal by Löwdin's method, and our own script averages over energy, so counts and shares are approximate.", "A shell's centre is the mean energy of the middle 80% of its filled states, over all its element's atoms, and its marks are the means around their 10% and 90% points. Its count includes its share of the bonds, so a formally empty shell has one too.", "What a shell has below the lowest energy that is counted, as in the 2s bands of N, O and F, is left out, so its count can be short.", "Energies are from the valence-band top, and states are counted down to −12 eV. A shell may have gaps between its marks, so its centre is a mean and needn't be a level. Weight in a distant band can pull a mark far out, and the centre too.", "The U lowers the filled states of the shell that it acts on and raises the empty ones, so these figures depend on its size.", "The shares of the highest filled and the lowest empty state are means over any states that are degenerate with them. Those within 0.3 eV can differ, since a flatter band nearby can outweigh that state.", "The rest of the states lies in shells that aren't named, such as most elements' outer s, or in no orbital, as between the atoms. Most metals' empty p shells aren't projected on, so their neighbours' counts and shares take in part of that weight.", "The empty d shell of Sr is projected on for the shares, and not for the counts.", "The d shell of Sr is wide enough to take in part of the neighbours' states, so its weight in the filled states can be too high.", "These states are calculated without spin–orbit coupling, which would split Hf 5d.", "The remaining notes are on the crystal's structure and ground state.", "The gap in r²SCAN+U may be too narrow, but a U on Mo or W can also open a gap in a crystal that is really a metal.", "r²SCAN+U can choose the wrong magnetic order, or give one to a crystal that really has none."], "caution": "The crystal's structure or ground state is in some doubt; see the notes after the results.", "structure": {"cell": {"a": 5.757, "b": 5.746, "c": 9.866, "beta": 125.54}, "sites": [["Sr", "4e", 0.2436, 0.0219, 0.7497], ["Hf", "2a", 0, 0, 0], ["Mo", "2d", 0.5, 0, 0.5], ["O", "4e", 0.1853, 0.2256, 0.4643], ["O", "4e", 0.247, 0.7288, 0.4671], ["O", "4e", 0.3182, 0.0103, 0.2542]], "relaxed_in": "r²SCAN+U (U = 2.7 eV on Mo)", "starting_structure": "a calculated one from the Alexandria database"}, "values": {"filled_shells": {"Hf 5d": {"electrons_per_atom": 1.8, "centre_eV": -4.44, "lower_mark_eV": -5.8, "upper_mark_eV": -2.5}, "Mo 4d": {"electrons_per_atom": 3.7, "centre_eV": -3.86, "lower_mark_eV": -5.9, "upper_mark_eV": -0.1}, "O 2p": {"electrons_per_atom": 5.1, "centre_eV": -3.52, "lower_mark_eV": -5.5, "upper_mark_eV": -2.0}}, "shares_within_0.3_eV_of_the_valence_band_top_percent": {"Mo 4d": 51, "O 2p": 41, "Hf 5d": 3, "Sr 4d": 3, "the rest": 3}, "shares_within_0.3_eV_of_the_conduction_band_bottom_percent": {"Mo 4d": 68, "O 2p": 20, "Hf 5d": 7, "Sr 4d": 2, "the rest": 2}, "shares_of_the_highest_filled_state_percent": {"Mo 4d": 51, "O 2p": 42, "Sr 4d": 4, "the rest": 3}, "shares_of_the_lowest_empty_state_percent": {"Mo 4d": 69, "Hf 5d": 15, "O 2p": 12, "Sr 4d": 3, "the rest": 1}}, "ground_state": {"method": "r²SCAN+U", "program": "our DFT code", "energy_above_hull_meV_per_atom": 7, "magnetic_order": "antiferromagnetic"}, "notes_on_the_results": {"notes": ["The remaining notes are on the crystal's structure and ground state.", "The electrons with a U may settle in several states, and this is the lowest that a search found in this cell."]}, "run_times": {"this_property": ["Our DFT code, r²SCAN+U single point with density of states, 2 runs (40 atoms, 3×3×3 k-mesh, 7×7×7 k-mesh for the density of states, spin-polarised): 3.8 to 4.3 min each on 16 vCPUs (AMD EPYC).", "Of these, the runs added for the analysis of the shells (methods run: r²SCAN+U) used 61 vCPU-minutes.", "Of these, the runs added for the analysis of the band edges (methods run: r²SCAN+U) used 69 vCPU-minutes.", "A calculation may also rest on runs that weren't added for it."]}}